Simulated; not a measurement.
{"material": "amorphous Nd₂O₃ on InP", "family": "amorphous insulators on silicon, germanium and other cubic channels", "design": {"channel": "InP", "host": "Nd", "guest": null, "share": 0.4, "nitrogen": 0}, "what": "one periodic stack of amorphous Nd₂O₃ and InP(001), with two interfaces", "formula": "In48Nd52O90P40", "method": "A stack is periodic, with two abrupt interfaces on InP(001), and has no native oxide, interlayer, hydrogen or fixed charge. Both of the channel's faces end in In. The insulator has just enough extra anions to take the electrons of the faces' cut bonds. The insulator was melted and quenched between the faces by the learned potential PET-MAD, with every mass set to 25 u, under restraints that keep the channel whole, its back bonds free of anions, the anions apart and the film unpolarised. Then r²SCAN relaxed it for up to about eight steps at one k-point, with the channel's inner planes held, and lined up the two sides by the potentials at their atoms. The insulator's edges are medians over 6 cells of the glass alone, which PET-MAD quenched and r²SCAN relaxed. They are from PBE0 with 1/ε∞ of exact exchange, in one snapshot of PET-MAD's zero-point and 300 K vibrations. The channel's edges are HSE06's at r²SCAN's lattice, with the valence edge raised as spin–orbit coupling raises r²SCAN's. The code is our DFT code, but for the channel's lattice and spin–orbit shift and the glass's ε∞, which are VASP's.", "check_against_measurements": {"summary": "This method failed its check, against internal photoemission from one group on 12 channels and photoemission from seven groups on silicon. Between channels, a change in the insulator's conduction edge over the channel's valence edge was 0.68 eV off (root mean square), where 0.5 was allowed and predicting no change gives 0.70. A change of insulator was 0.69 eV off for electrons, against 0.64, and 0.87 for holes, against 0.92. Without silica, both were about twice as far off as predicting no change. Against internal photoemission, the conduction edges of insulators other than silica lay 0.5 eV too low on silicon, on average, and 0.5 eV too high on germanium. Barriers for holes were 0.7 eV too high on average, and Al₂O₃'s and HfO₂'s on silicon 0.9 to 2.3 eV too high. Nine of the alloy channels weren't compared, SiGe among them. The channel's gap, which the barrier for electrons subtracts, is unchecked, as are the density, the permittivity and the bonds.", "properties": {}}, "known_limit": "Where our DFT code holds a lanthanide's 4f shell in the core, it uses pslibrary's PAW files with an added f projector. That projector was set by agreement with VASP, so a repeat in VASP isn't wholly independent.", "caveats": ["The potential feels no long-range field, and it sets where the ions near the interface end up, and so the interface's dipole. Melting eight pairs again in r²SCAN moved their mean barriers by up to 0.7 eV, and the standard errors leave that out.", "A stack has a gap if r²SCAN gives it over 0.3 eV at its one k-point. The others are averaged in, and the mean is unsound if they are the majority.", "The learned potential treated Nd as La. DFT has Nd with its 4f shell in the core, so the edges leave out any 4f levels.", "By our own rule, a cell is partly crystallised if its cations' strongest Bragg peak is over half a perfect crystal's. Glassy ones have 0.15 to 0.4 of it, and some lie between.", "The hybrid's gaps of these glasses can miss those of real films by about 2 eV either way. Silica's is 9.9 eV against a measured 8.9 (Afanas'ev and Stesmans, 2000)."], "this_stack": {"electron_barrier_ev": 2.046, "hole_barrier_ev": 1.578, "r2scan_gap_at_one_k_point_ev": 1.657}, "mean_of_all_stacks": {"electron_barrier_ev": 2.23, "hole_barrier_ev": 1.393, "percent_with_a_gap": 100.0}, "partly_crystallised": false, "strongest_bragg_peak_of_the_cations": 0.228, "mean_atom_of_the_channel_faces": {"bonds_to_insulator_anions": 2.062, "bonds_to_insulator_cations": 0.0, "bonds_along_the_face": 0.0, "share_with_under_four_bonds": 0.188}, "largest_force_left_ev_angstrom": 0.454, "quench_ps": 13.8, "structure_from_learned_potential": {"lattice_angstrom": [[11.81, 0.0, 0.0], [0.0, 11.81, 0.0], [0.0, 0.0, 35.515]], "sites_fractional": [["In", 0.0168, 0.0165, 0.4171], ["In", 0.2543, 0.2346, 0.4219], ["In", 0.0083, 0.4963, 0.4124], ["In", 0.2688, 0.7814, 0.4104], ["In", 0.5287, 0.9594, 0.4214], ["In", 0.7307, 0.2204, 0.4216], ["In", 0.4628, 0.4751, 0.4246], ["In", 0.774, 0.7791, 0.4173], ["P", 0.1351, 0.366, 0.3769], ["P", 0.3879, 0.1124, 0.3807], ["P", 0.1279, 0.8886, 0.3722], ["P", 0.3738, 0.6199, 0.3772], ["P", 0.6212, 0.3752, 0.3833], ["P", 0.8727, 0.1264, 0.3765], ["P", 0.6368, 0.8646, 0.3691], ["P", 0.8824, 0.6291, 0.3752], ["In", 0.9988, 0.2497, 0.3332], ["In", 0.2601, 0.0106, 0.3326], ["In", 0.0042, 0.7538, 0.3319], ["In", 0.2504, 0.5007, 0.3326], ["In", 0.4988, 0.248, 0.3361], ["In", 0.7536, 0.0034, 0.3313], ["In", 0.4979, 0.7439, 0.3321], ["In", 0.7473, 0.4981, 0.3351], ["P", 0.125, 0.125, 0.291], ["P", 0.375, 0.375, 0.291], ["P", 0.125, 0.625, 0.291], ["P", 0.375, 0.875, 0.291], ["P", 0.625, 0.125, 0.291], ["P", 0.875, 0.375, 0.291], ["P", 0.625, 0.625, 0.291], ["P", 0.875, 0.875, 0.291], ["In", 0.0, 0.0, 0.2494], ["In", 0.25, 0.25, 0.2494], ["In", 0.0, 0.5, 0.2494], ["In", 0.25, 0.75, 0.2494], ["In", 0.5, 0.0, 0.2494], ["In", 0.75, 0.25, 0.2494], ["In", 0.5, 0.5, 0.2494], ["In", 0.75, 0.75, 0.2494], ["P", 0.125, 0.375, 0.2078], ["P", 0.375, 0.125, 0.2078], ["P", 0.125, 0.875, 0.2078], ["P", 0.375, 0.625, 0.2078], ["P", 0.625, 0.375, 0.2078], ["P", 0.875, 0.125, 0.2078], ["P", 0.625, 0.875, 0.2078], ["P", 0.875, 0.625, 0.2078], ["In", 0.0, 0.25, 0.1663], ["In", 0.25, 0.0, 0.1663], ["In", 0.0, 0.75, 0.1663], ["In", 0.25, 0.5, 0.1663], ["In", 0.5, 0.25, 0.1663], ["In", 0.75, 0.0, 0.1663], ["In", 0.5, 0.75, 0.1663], ["In", 0.75, 0.5, 0.1663], ["P", 0.125, 0.125, 0.1247], ["P", 0.375, 0.375, 0.1247], ["P", 0.125, 0.625, 0.1247], ["P", 0.375, 0.875, 0.1247], ["P", 0.625, 0.125, 0.1247], ["P", 0.875, 0.375, 0.1247], ["P", 0.625, 0.625, 0.1247], ["P", 0.875, 0.875, 0.1247], ["In", 0.9939, 0.0003, 0.0815], ["In", 0.2503, 0.2512, 0.0841], ["In", 0.9982, 0.503, 0.0837], ["In", 0.2547, 0.7455, 0.0807], ["In", 0.5005, 0.9987, 0.0823], ["In", 0.7516, 0.2509, 0.0809], ["In", 0.4984, 0.5044, 0.0824], ["In", 0.7489, 0.7539, 0.0826], ["P", 0.1215, 0.3772, 0.0433], ["P", 0.3751, 0.1265, 0.0418], ["P", 0.1214, 0.8698, 0.0393], ["P", 0.3931, 0.6361, 0.0386], ["P", 0.6338, 0.3888, 0.0383], ["P", 0.8697, 0.125, 0.0379], ["P", 0.6355, 0.8868, 0.0405], ["P", 0.8834, 0.6347, 0.0415], ["In", 0.0351, 0.2199, 0.0027], ["In", 0.1972, 0.0471, 0.0073], ["In", 0.9829, 0.7709, 0.9941], ["In", 0.2681, 0.4892, 0.008], ["In", 0.4914, 0.2672, 0.0038], ["In", 0.7501, 0.0041, 0.9879], ["In", 0.559, 0.7673, 0.9871], ["In", 0.7542, 0.5316, 0.997], ["O", 0.486, 0.5647, 0.4756], ["Nd", 0.3099, 0.7873, 0.6802], ["Nd", 0.7273, 0.9957, 0.5934], ["Nd", 0.743, 0.2257, 0.8162], ["O", 0.2413, 0.6085, 0.6585], ["O", 0.9066, 0.1281, 0.8487], ["O", 0.7125, 0.0346, 0.7913], ["O", 0.0408, 0.2709, 0.9467], ["Nd", 0.3023, 0.3, 0.7507], ["Nd", 0.4176, 0.4665, 0.6542], ["O", 0.2976, 0.0581, 0.6303], ["O", 0.9924, 0.5115, 0.4695], ["O", 0.8256, 0.2577, 0.47], ["O", 0.8964, 0.8827, 0.7636], ["O", 0.9902, 0.691, 0.9411], ["Nd", 0.294, 0.0346, 0.8409], ["O", 0.457, 0.9188, 0.6973], ["O", 0.3919, 0.8654, 0.4442], ["O", 0.8995, 0.7199, 0.852], ["O", 0.6208, 0.0997, 0.4483], ["O", 0.3691, 0.7686, 0.6139], ["O", 0.2081, 0.5382, 0.956], ["O", 0.4387, 0.2737, 0.6258], ["O", 0.0672, 0.5224, 0.8766], ["Nd", 0.3961, 0.4401, 0.5192], ["O", 0.6229, 0.8009, 0.7408], ["Nd", 0.3211, 0.2075, 0.9286], ["O", 0.2354, 0.856, 0.5478], ["O", 0.8192, 0.2449, 0.752], ["Nd", 0.0729, 0.1847, 0.8123], ["O", 0.7844, 0.945, 0.6692], ["O", 0.1281, 0.8898, 0.7049], ["Nd", 0.9369, 0.2254, 0.6276], ["O", 0.5856, 0.3238, 0.7868], ["Nd", 0.0882, 0.8461, 0.7676], ["O", 0.4075, 0.9184, 0.8041], ["Nd", 0.9931, 0.0961, 0.9097], ["O", 0.6902, 0.6675, 0.9668], ["O", 0.8143, 0.7179, 0.6947], ["O", 0.8668, 0.8825, 0.9698], ["O", 0.2709, 0.226, 0.8107], ["Nd", 0.635, 0.7088, 0.4981], ["O", 0.3576, 0.5778, 0.865], ["O", 0.7001, 0.7005, 0.6212], ["O", 0.1513, 0.1502, 0.8764], ["O", 0.8329, 0.447, 0.954], ["Nd", 0.9327, 0.5304, 0.8269], ["Nd", 0.5063, 0.1555, 0.5045], ["O", 0.1562, 0.4228, 0.7163], ["O", 0.4135, 0.0553, 0.8939], ["O", 0.6425, 0.0603, 0.536], ["Nd", 0.0308, 0.4771, 0.939], ["O", 0.1711, 0.7288, 0.4569], ["O", 0.2447, 0.0211, 0.9522], ["O", 0.1183, 0.1905, 0.7446], ["O", 0.9093, 0.3902, 0.6669], ["Nd", 0.3653, 0.8898, 0.9289], ["Nd", 0.0871, 0.7478, 0.8785], ["Nd", 0.0255, 0.205, 0.5069], ["O", 0.0249, 0.6858, 0.5405], ["O", 0.558, 0.9567, 0.6215], ["O", 0.2058, 0.3219, 0.5263], ["O", 0.596, 0.918, 0.9531], ["Nd", 0.5366, 0.9673, 0.7597], ["Nd", 0.1669, 0.5734, 0.7567], ["O", 0.9538, 0.1413, 0.6859], ["Nd", 0.5706, 0.462, 0.8374], ["Nd", 0.8074, 0.0508, 0.725], ["Nd", 0.6379, 0.33, 0.7261], ["Nd", 0.9852, 0.7252, 0.4772], ["Nd", 0.3253, 0.758, 0.5001], ["O", 0.1608, 0.7039, 0.814], ["O", 0.3684, 0.3695, 0.9786], ["O", 0.3689, 0.3434, 0.4526], ["Nd", 0.0631, 0.949, 0.5673], ["O", 0.7978, 0.6569, 0.4625], ["O", 0.7682, 0.4324, 0.8355], ["O", 0.9571, 0.6333, 0.632], ["O", 0.4904, 0.7823, 0.5404], ["O", 0.3725, 0.1183, 0.5492], ["O", 0.9318, 0.3712, 0.5355], ["Nd", 0.8025, 0.4414, 0.4963], ["O", 0.1162, 0.1406, 0.4471], ["O", 0.7242, 0.5737, 0.5405], ["O", 0.6182, 0.1213, 0.7147], ["O", 0.338, 0.1505, 0.7098], ["O", 0.9067, 0.8881, 0.4425], ["O", 0.7274, 0.9059, 0.8778], ["Nd", 0.2483, 0.2341, 0.591], ["Nd", 0.7907, 0.7005, 0.7561], ["Nd", 0.2327, 0.4261, 0.845], ["O", 0.5299, 0.2117, 0.9498], ["O", 0.1313, 0.2642, 0.6463], ["O", 0.9592, 0.0275, 0.5145], ["Nd", 0.5266, 0.6685, 0.5927], ["O", 0.4318, 0.7193, 0.9505], ["O", 0.5599, 0.324, 0.5276], ["Nd", 0.1646, 0.0924, 0.6858], ["O", 0.1218, 0.8413, 0.622], ["O", 0.5388, 0.6268, 0.8038], ["O", 0.4526, 0.4139, 0.7155], ["O", 0.7703, 0.8309, 0.5309], ["Nd", 0.9573, 0.8233, 0.6601], ["O", 0.7735, 0.1157, 0.9417], ["O", 0.0668, 0.1465, 0.5763], ["O", 0.112, 0.9859, 0.8084], ["O", 0.165, 0.4631, 0.5938], ["O", 0.9004, 0.8901, 0.5993], ["O", 0.5787, 0.4658, 0.9032], ["O", 0.4664, 0.4871, 0.5848], ["O", 0.3175, 0.7054, 0.7438], ["Nd", 0.8037, 0.7736, 0.9178], ["Nd", 0.1985, 0.6882, 0.5928], ["Nd", 0.8587, 0.9315, 0.8323], ["O", 0.333, 0.3589, 0.8934], ["Nd", 0.4702, 0.1018, 0.6658], ["O", 0.6976, 0.528, 0.7284], ["Nd", 0.6032, 0.3224, 0.5939], ["O", 0.6222, 0.4257, 0.6494], ["O", 0.6539, 0.8619, 0.4565], ["O", 0.2774, 0.595, 0.5324], ["Nd", 0.6282, 0.8225, 0.6734], ["Nd", 0.7738, 0.5479, 0.6641], ["O", 0.7488, 0.1846, 0.6095], ["O", 0.4931, 0.652, 0.6741], ["Nd", 0.3909, 0.947, 0.5813], ["O", 0.3122, 0.482, 0.7871], ["Nd", 0.6178, 0.0524, 0.9035], ["Nd", 0.3595, 0.7234, 0.8218], ["Nd", 0.4966, 0.6027, 0.741], ["Nd", 0.7744, 0.9906, 0.4907], ["Nd", 0.0938, 0.4777, 0.6521], ["Nd", 0.9843, 0.3164, 0.7263], ["O", 0.6494, 0.2274, 0.8725], ["O", 0.2737, 0.8438, 0.8746], ["O", 0.9722, 0.6246, 0.7654], ["O", 0.0583, 0.3898, 0.8003], ["Nd", 0.4019, 0.53, 0.9264], ["Nd", 0.8492, 0.6988, 0.5743], ["Nd", 0.1, 0.4835, 0.5327], ["Nd", 0.6901, 0.3252, 0.9262], ["O", 0.9814, 0.9106, 0.8888]]}, "structure_after_r2scan": {"lattice_angstrom": [[11.81, 0.0, 0.0], [0.0, 11.81, 0.0], [0.0, 0.0, 35.515]], "sites_fractional": [["In", 0.0153, 0.0164, 0.4218], ["In", 0.2561, 0.2376, 0.4218], ["In", 0.013, 0.5041, 0.4133], ["In", 0.2613, 0.7838, 0.4143], ["In", 0.5325, 0.9469, 0.4258], ["In", 0.7104, 0.2187, 0.4208], ["In", 0.4623, 0.4775, 0.4255], ["In", 0.7742, 0.7695, 0.4184], ["P", 0.1327, 0.3668, 0.3772], ["P", 0.3888, 0.1107, 0.3819], ["P", 0.1255, 0.8927, 0.3738], ["P", 0.369, 0.6238, 0.3789], ["P", 0.6118, 0.3753, 0.381], ["P", 0.8687, 0.125, 0.3793], ["P", 0.6359, 0.8623, 0.3704], ["P", 0.8832, 0.6276, 0.3744], ["In", 0.9952, 0.2472, 0.3349], ["In", 0.2603, 0.0109, 0.3341], ["In", 0.0055, 0.7554, 0.3328], ["In", 0.2506, 0.5009, 0.3337], ["In", 0.4946, 0.2459, 0.3364], ["In", 0.7531, 0.0022, 0.3331], ["In", 0.4962, 0.7431, 0.3335], ["In", 0.7459, 0.4962, 0.3357], ["P", 0.125, 0.125, 0.291], ["P", 0.375, 0.375, 0.291], ["P", 0.125, 0.625, 0.291], ["P", 0.375, 0.875, 0.291], ["P", 0.625, 0.125, 0.291], ["P", 0.875, 0.375, 0.291], ["P", 0.625, 0.625, 0.291], ["P", 0.875, 0.875, 0.291], ["In", 0.0, 0.0, 0.2494], ["In", 0.25, 0.25, 0.2494], ["In", 0.0, 0.5, 0.2494], ["In", 0.25, 0.75, 0.2494], ["In", 0.5, 0.0, 0.2494], ["In", 0.75, 0.25, 0.2494], ["In", 0.5, 0.5, 0.2494], ["In", 0.75, 0.75, 0.2494], ["P", 0.125, 0.375, 0.2078], ["P", 0.375, 0.125, 0.2078], ["P", 0.125, 0.875, 0.2078], ["P", 0.375, 0.625, 0.2078], ["P", 0.625, 0.375, 0.2078], ["P", 0.875, 0.125, 0.2078], ["P", 0.625, 0.875, 0.2078], ["P", 0.875, 0.625, 0.2078], ["In", 0.0, 0.25, 0.1663], ["In", 0.25, 0.0, 0.1663], ["In", 0.0, 0.75, 0.1663], ["In", 0.25, 0.5, 0.1663], ["In", 0.5, 0.25, 0.1663], ["In", 0.75, 0.0, 0.1663], ["In", 0.5, 0.75, 0.1663], ["In", 0.75, 0.5, 0.1663], ["P", 0.125, 0.125, 0.1247], ["P", 0.375, 0.375, 0.1247], ["P", 0.125, 0.625, 0.1247], ["P", 0.375, 0.875, 0.1247], ["P", 0.625, 0.125, 0.1247], ["P", 0.875, 0.375, 0.1247], ["P", 0.625, 0.625, 0.1247], ["P", 0.875, 0.875, 0.1247], ["In", 0.9946, 0.0027, 0.0814], ["In", 0.2465, 0.253, 0.0838], ["In", 0.9993, 0.5025, 0.083], ["In", 0.2591, 0.7388, 0.0815], ["In", 0.5069, 0.9928, 0.0823], ["In", 0.7476, 0.2544, 0.0803], ["In", 0.4988, 0.5051, 0.0808], ["In", 0.7472, 0.7542, 0.081], ["P", 0.1172, 0.3735, 0.0404], ["P", 0.3828, 0.1327, 0.0431], ["P", 0.1155, 0.8609, 0.0404], ["P", 0.3917, 0.6347, 0.0362], ["P", 0.6315, 0.388, 0.0357], ["P", 0.8701, 0.1284, 0.0358], ["P", 0.6355, 0.8842, 0.0365], ["P", 0.8852, 0.6347, 0.0397], ["In", 0.9857, 0.2626, 0.9947], ["In", 0.2439, 0.0036, 0.0133], ["In", 0.9812, 0.7657, 0.99], ["In", 0.2671, 0.4858, 0.0053], ["In", 0.4887, 0.2685, 0.9978], ["In", 0.7604, 0.0063, 0.9849], ["In", 0.5708, 0.7627, 0.9792], ["In", 0.7645, 0.5234, 0.994], ["O", 0.4979, 0.558, 0.4769], ["Nd", 0.3071, 0.7918, 0.6817], ["Nd", 0.7279, 0.0058, 0.6019], ["Nd", 0.7418, 0.2218, 0.8138], ["O", 0.2113, 0.6198, 0.6735], ["O", 0.903, 0.12, 0.8437], ["O", 0.7097, 0.0339, 0.7866], ["O", 0.0684, 0.2387, 0.9452], ["Nd", 0.2916, 0.303, 0.7504], ["Nd", 0.4283, 0.4574, 0.6564], ["O", 0.2987, 0.0501, 0.632], ["O", 0.0053, 0.5215, 0.4705], ["O", 0.7892, 0.2885, 0.4654], ["O", 0.8948, 0.8861, 0.7582], ["O", 0.9813, 0.6847, 0.9365], ["Nd", 0.2933, 0.0266, 0.8375], ["O", 0.4618, 0.9167, 0.6983], ["O", 0.391, 0.8599, 0.4471], ["O", 0.8946, 0.7251, 0.8336], ["O", 0.6167, 0.0901, 0.4514], ["O", 0.3587, 0.7587, 0.6166], ["O", 0.202, 0.5446, 0.9549], ["O", 0.4425, 0.2664, 0.6276], ["O", 0.056, 0.5355, 0.8691], ["Nd", 0.4015, 0.4351, 0.5209], ["O", 0.621, 0.7883, 0.7407], ["Nd", 0.2673, 0.2003, 0.9234], ["O", 0.2313, 0.8517, 0.5494], ["O", 0.8118, 0.2476, 0.7504], ["Nd", 0.0743, 0.1772, 0.8115], ["O", 0.7788, 0.9494, 0.6678], ["O", 0.1363, 0.8979, 0.7027], ["Nd", 0.9422, 0.2315, 0.6306], ["O", 0.5847, 0.3206, 0.7883], ["Nd", 0.0856, 0.857, 0.7639], ["O", 0.4081, 0.912, 0.8026], ["Nd", 0.9699, 0.0822, 0.9044], ["O", 0.7057, 0.6586, 0.9614], ["O", 0.8092, 0.7234, 0.6922], ["O", 0.8881, 0.8951, 0.9663], ["O", 0.2649, 0.2282, 0.8117], ["Nd", 0.6408, 0.6929, 0.4996], ["O", 0.3333, 0.5798, 0.8623], ["O", 0.6957, 0.6943, 0.6211], ["O", 0.1486, 0.1294, 0.8774], ["O", 0.8591, 0.4121, 0.9589], ["Nd", 0.9276, 0.5231, 0.8181], ["Nd", 0.5248, 0.1372, 0.5115], ["O", 0.1558, 0.412, 0.7152], ["O", 0.4024, 0.0384, 0.894], ["O", 0.6636, 0.0413, 0.5395], ["Nd", 0.0349, 0.4973, 0.9315], ["O", 0.1655, 0.7398, 0.4612], ["O", 0.241, 0.0096, 0.957], ["O", 0.1108, 0.1869, 0.7456], ["O", 0.9125, 0.3928, 0.668], ["Nd", 0.3359, 0.8764, 0.9221], ["Nd", 0.0704, 0.7457, 0.8647], ["Nd", 0.0587, 0.1973, 0.5128], ["O", 0.0258, 0.6746, 0.5438], ["O", 0.5544, 0.9519, 0.6233], ["O", 0.226, 0.3212, 0.5324], ["O", 0.644, 0.9059, 0.9487], ["Nd", 0.5381, 0.9548, 0.7586], ["Nd", 0.1726, 0.5827, 0.745], ["O", 0.9551, 0.1414, 0.6854], ["Nd", 0.5761, 0.4605, 0.8341], ["Nd", 0.8025, 0.0582, 0.7229], ["Nd", 0.6346, 0.33, 0.7271], ["Nd", 0.975, 0.7248, 0.4823], ["Nd", 0.3241, 0.7563, 0.5034], ["O", 0.1493, 0.7073, 0.8036], ["O", 0.3613, 0.3651, 0.9737], ["O", 0.3605, 0.3532, 0.4526], ["Nd", 0.0553, 0.9414, 0.5658], ["O", 0.797, 0.637, 0.4606], ["O", 0.7674, 0.4274, 0.833], ["O", 0.9495, 0.6338, 0.6332], ["O", 0.4956, 0.769, 0.541], ["O", 0.3785, 0.098, 0.5508], ["O", 0.9602, 0.3555, 0.53], ["Nd", 0.8251, 0.4473, 0.4953], ["O", 0.1208, 0.1443, 0.4485], ["O", 0.7342, 0.5665, 0.5407], ["O", 0.6161, 0.1268, 0.7129], ["O", 0.3333, 0.1555, 0.7099], ["O", 0.9061, 0.8812, 0.4425], ["O", 0.7114, 0.9103, 0.8717], ["Nd", 0.2622, 0.2168, 0.5931], ["Nd", 0.8, 0.7016, 0.7528], ["Nd", 0.218, 0.4321, 0.8395], ["O", 0.5529, 0.2022, 0.949], ["O", 0.1358, 0.2658, 0.6432], ["O", 0.969, 0.0228, 0.5099], ["Nd", 0.5194, 0.6645, 0.5959], ["O", 0.4395, 0.7254, 0.9429], ["O", 0.5482, 0.3087, 0.5336], ["Nd", 0.1627, 0.0983, 0.6864], ["O", 0.1092, 0.8446, 0.6207], ["O", 0.524, 0.6192, 0.803], ["O", 0.4523, 0.4142, 0.7178], ["O", 0.8131, 0.8022, 0.521], ["Nd", 0.9506, 0.826, 0.6583], ["O", 0.7874, 0.1149, 0.937], ["O", 0.0812, 0.1313, 0.5752], ["O", 0.1192, 0.984, 0.8069], ["O", 0.1554, 0.4939, 0.5955], ["O", 0.8875, 0.8871, 0.5974], ["O", 0.5619, 0.4486, 0.9001], ["O", 0.4691, 0.4832, 0.5869], ["O", 0.3294, 0.7115, 0.7435], ["Nd", 0.7996, 0.7999, 0.9164], ["Nd", 0.1886, 0.6921, 0.5931], ["Nd", 0.8425, 0.9298, 0.8263], ["O", 0.287, 0.3646, 0.8943], ["Nd", 0.4676, 0.0971, 0.6687], ["O", 0.6987, 0.5292, 0.7283], ["Nd", 0.603, 0.3226, 0.5966], ["O", 0.6224, 0.4243, 0.6526], ["O", 0.6567, 0.8482, 0.4586], ["O", 0.281, 0.5904, 0.5317], ["Nd", 0.628, 0.8164, 0.6734], ["Nd", 0.7751, 0.548, 0.6656], ["O", 0.7544, 0.1945, 0.6108], ["O", 0.4941, 0.6473, 0.6716], ["Nd", 0.3866, 0.9367, 0.5861], ["O", 0.293, 0.4859, 0.7827], ["Nd", 0.606, 0.049, 0.9025], ["Nd", 0.3495, 0.7174, 0.815], ["Nd", 0.5045, 0.6053, 0.7391], ["Nd", 0.7845, 0.9728, 0.4929], ["Nd", 0.0892, 0.4815, 0.6534], ["Nd", 0.9825, 0.3222, 0.7296], ["O", 0.6572, 0.212, 0.8719], ["O", 0.2519, 0.8401, 0.868], ["O", 0.9674, 0.5913, 0.756], ["O", 0.0409, 0.3719, 0.7997], ["Nd", 0.3874, 0.5196, 0.92], ["Nd", 0.8483, 0.6935, 0.5761], ["Nd", 0.1105, 0.4842, 0.5335], ["Nd", 0.6873, 0.3168, 0.9227], ["O", 0.957, 0.8991, 0.8846]]}, "definitions": "The barrier for holes is the channel's valence edge less the insulator's, and that for electrons is the insulator's conduction edge less the channel's. By our own rule, the glass's valence edge passes over one filled level for every 20 anions, which in oxides usually puts it 0.2 to 0.7 eV under the highest, and with nitrogen can put it further. Its conduction edge passes over up to as many empty levels that are spread over fewer than ten atoms.", "run_times": ["r²SCAN and HSE06 on the channel's crystal in our DFT code (8 atoms): 28 s on 16 vCPUs (AMD EPYC).", "melt, quench and vibrations of the glass with PET-MAD, 6 runs (95 atoms): 1,860 to 2,078 s each on 4 vCPUs (AMD EPYC).", "r²SCAN relaxation of the glass in our DFT code, 6 runs (95 atoms): 143 to 691 s each on 16 vCPUs (AMD EPYC, Intel Xeon).", "levels of the glass in our DFT code, once with HSE06 and twice with dielectric-dependent PBE0, 6 runs (95 atoms): 255 to 420 s each on 16 vCPUs (AMD EPYC, Intel Xeon).", "melt and quench of the insulator on the channel with PET-MAD, 10 runs (230 atoms): 624 to 1,561 s each on 16 vCPUs (AMD EPYC, Intel Xeon).", "r²SCAN relaxation of the stack in our DFT code, 10 runs (230 atoms): 299 to 681 s each on 16 vCPUs (AMD EPYC, Intel Xeon)."]}